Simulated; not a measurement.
{"formula": "Ni8IrS8", "space_group": "Fm-3m", "property": "relaxed structure and formation energy", "method": {"name": "r²SCAN", "program": "dft", "known_error": "On magnetic metals in our tests, it missed measured formation enthalpies by 0.08 eV per atom and volumes by 2% on average. Its competing phases and elements may have used any of our builds. Put on one zero, their energies agreed within 0.13 meV per atom in nine of ten, but about one magnetic run in fifty ended in another state."}, "notes": ["A learned potential took the relaxation's first steps, and DFT finished it. No distortion of lower symmetry was looked for, except any that an order of spins or orbitals brings, so the crystal may be unstable against one.", "The values with spin–orbit coupling rest on a further run, with no atom moved and the spins started along c. All the others leave it out.", "The hull is built from a list of measured and predicted phases of these elements, in the same method. Most of those were relaxed by a learned potential and then loosely by DFT, which in a few left the potential's cell as it was.", "In our tests the cohesive energies of 22 transition metals missed by 0.4 eV per atom on average, and a compound carries its elements' errors in proportion.", "The states at the Fermi level are averaged over about 0.1 eV.", "A label such as S1 counts that element's sites, in the structure's order.", "The formation energy is relative to ferromagnetic fcc Ni, fcc Ir and orthorhombic S₈.", "Our list of phases has no other structure of this formula, so none was compared."], "caution": "Some of these results are doubtful; see the notes after them.", "values": {"formation_energy_eV_per_atom": -0.469, "energy_above_hull_meV_per_atom": 0, "cohesive_energy_eV_per_atom": 4.47, "band_gap_eV": 0.0, "states_at_fermi_level_per_eV_per_atom": 0.67, "unenhanced_sommerfeld_coefficient_mJ_per_K2_per_mol_of_atoms": 1.57, "density_g_per_cm3": 6.15, "volume_Å3_per_atom": 14.58, "magnetic_order": "ferromagnetic", "kind_of_order_is_decided_in_this_method": false, "net_moment_μB_per_formula_unit": 3.64, "formation_energy_with_spin_orbit_eV_per_atom": -0.468, "band_gap_with_spin_orbit_eV": 0.0, "states_at_fermi_level_with_spin_orbit_per_eV_per_atom": 0.68, "dimensions_of_bonding": 3, "is_polar": false, "nearest_neighbours_Å": {"Ni–S": 2.13, "Ir–S": 2.4}, "neighbours": {"Ni": "4 S (1 at 2.13 and 3 at 2.22 Å) and 3 Ni at 2.53 Å [NiS₄ tetrahedron]", "Ir": "6 S at 2.40 Å [IrS₆ octahedron]", "S1": "4 Ni at 2.13 Å", "S2": "4 Ni at 2.22 Å and 1 Ir at 2.40 Å"}, "lowest_mixture_of_other_formulas": [{"formula": "Ni3S2", "space_group": "R32", "share_of_atoms": 0.441, "formation_energy_eV_per_atom": -0.432, "structure_is_from": "the Materials Project"}, {"formula": "NiS", "space_group": "P6_3/mmc", "share_of_atoms": 0.412, "formation_energy_eV_per_atom": -0.486}, {"formula": "Ir2S3", "space_group": "Pbcn", "share_of_atoms": 0.147, "formation_energy_eV_per_atom": -0.505, "structure_is_from": "the Materials Project"}], "energy_above_that_mixture_meV_per_atom": -4}, "structure": {"cell": {"a": 9.971}, "sites": [["Ni", "32f", 0.3731, 0.3731, 0.3731], ["Ir", "4a", 0, 0, 0], ["S", "8c", 0.25, 0.25, 0.25], ["S", "24e", 0.2409, 0, 0]], "relaxed_in": "r²SCAN", "before_relaxation": {"source": "a guess, made by putting other elements into another crystal's structure, and relaxing or resizing it with learned potentials", "space_group": "Fm-3m", "cell": {"a": 9.952}, "sites": [["Ni", "32f", 0.3743, 0.3743, 0.3743], ["Ir", "4a", 0, 0, 0], ["S", "8c", 0.25, 0.25, 0.25], ["S", "24e", 0.2402, 0, 0]]}}, "notes_on_the_results": {"notes": ["Through its 4 S, Ni shares edges with 3 Ni, and corners with 6 Ni (Ni–S–Ni 107 to 109°) and 3 Ir. Through its 6 S, Ir shares corners with 24 Ni.", "The relaxed crystal is itself among the listed phases, one built by analogy with a form of Co₈RhS₈.", "The magnetic order is undecided, since the lowest states are too close to rank with confidence. DFT often gives a metal weak moments that the real one lacks, so this one's may not be real."]}, "run_times": {"relaxation_and_ground_state": ["The learned potential PET-OMat, first guess at the structure, which DFT may not use (17 atoms): 11 s on 4 vCPUs (AMD EPYC).", "r²SCAN single point, 3 runs (17 atoms): from 9 s (6×6×6 k-mesh, light settings) to 18 s (6×6×6 k-mesh, spin-polarised, light settings) on 4 vCPUs (AMD EPYC), summing to 41 s.", "r²SCAN single point, 15 runs (spin-polarised): from 10 s (17 atoms, 7×7×7 k-mesh) to 53 s (34 atoms, 108 k-points, light settings) on 16 vCPUs, summing to 6.5 min.", "r²SCAN relaxation (17 atoms, 6×6×6 k-mesh, spin-polarised, 5 steps): 14 s on 16 vCPUs (AMD EPYC).", "r²SCAN single point (17 atoms, 6×6×6 k-mesh, spin-polarised, light settings): 96 s on 4 vCPUs (AMD EPYC).", "r²SCAN single point, 6 runs (spin-polarised, light settings): from 39 s (34 atoms, 108 k-points) to 2.7 min (17 atoms, 6×6×6 k-mesh) on 16 vCPUs (AMD EPYC), summing to 8.7 min.", "r²SCAN single point with band energies (17 atoms, 432 k-points, bands at 45 k-points, spin-polarised): 17 s on 16 vCPUs (AMD EPYC).", "r²SCAN single point with density of states (17 atoms, 4×4×4 k-mesh, 8×8×8 k-mesh for the density of states, spin-polarised): 13 s on 16 vCPUs (AMD EPYC).", "r²SCAN+SOC single point with density of states (17 atoms, 4×4×4 k-mesh, 8×8×8 k-mesh for the density of states): 47 s on 16 vCPUs (AMD EPYC).", "Together these used 4.6 vCPU-hours."]}}